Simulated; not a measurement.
{"formula": "YInTeS", "space_group": "R3m", "property": "infrared spectrum", "method": {"name": "r²SCAN+rVV10, from the harmonic vibrations at Γ and the Born charges, with the response to a field in r²SCAN", "program": "dft", "known_error": "In our tests of r²SCAN on 200 measured infrared and Raman lines of 41 crystals, half of the frequencies were within 1.6% and nine in ten within 7%, soft ones worst, but no intensity was compared with a measurement."}, "notes": ["By symmetry, the optical modes are 3A1 + 3E, seen in both Raman and infrared spectra.", "Only a few kinds of bond are examined in naming a mode's motion, so it may also stretch others.", "The lines are at their harmonic, transverse frequencies. Stability away from Γ wasn't calculated. Intensities are areas, averaged over directions and for a mole of the formula as it's written. A relative one has the largest as 100. Brackets give the direction of the field that is absorbed. Only the main shares of the kinetic energy are given.", "The values leave out spin–orbit coupling.", "The remaining notes are on the crystal's structure and ground state.", "Without spin–orbit coupling, a narrow gap in r²SCAN+rVV10 of a compound of Sb, Te, Hg or Tl can be too wide as well as too narrow."], "values": {"infrared_active_lines": 6, "strongest_line_cm-1": 231, "its_intensity_km_per_mol": 1006, "total_intensity_km_per_mol": 1971, "highest_polar_longitudinal_frequency_cm-1": 283, "lines": [{"frequency_cm-1": 57, "symmetry": "E (⊥ c)", "relative_intensity": 4, "raman_active": true, "kinetic_energy": "In 65%, Y 22%"}, {"frequency_cm-1": 96, "symmetry": "A1 (∥ c)", "relative_intensity": 19, "raman_active": true, "kinetic_energy": "In 65%, Te 21%"}, {"frequency_cm-1": 102, "symmetry": "E (⊥ c)", "relative_intensity": 21, "raman_active": true, "kinetic_energy": "Te 59%, Y 31%"}, {"frequency_cm-1": 146, "symmetry": "A1 (∥ c)", "relative_intensity": 7, "raman_active": true, "kinetic_energy": "Y 48%, Te 41%"}, {"frequency_cm-1": 216, "symmetry": "A1 (∥ c)", "relative_intensity": 44, "raman_active": true, "kinetic_energy": "S 70%, Y 25%", "motion": "stretches Y–S"}, {"frequency_cm-1": 231, "symmetry": "E (⊥ c)", "relative_intensity": 100, "raman_active": true, "kinetic_energy": "S 77%, Y 22%", "motion": "stretches Y–S"}]}, "structure": {"cell": {"a": 4.193, "c": 23.434}, "sites": [["Y", "3a", 0, 0, 0], ["In", "3a", 0, 0, 0.1602], ["Te", "3a", 0, 0, 0.5811], ["S", "3a", 0, 0, 0.3842]], "relaxed_in": "r²SCAN+rVV10", "starting_structure": "a calculated one from the Alexandria database"}, "ground_state": {"method": "r²SCAN+rVV10", "program": "dft", "energy_above_hull_meV_per_atom": 113, "magnetic_order": "none"}, "notes_on_the_results": {"notes": ["The Born charges, as means over directions and each element's atoms, are 4.28 for Y, 2.11 for In, −3.01 for Te and −3.38 for S."]}, "run_times": {"this_property": ["r²SCAN+rVV10 finite-difference Γ-point phonons with their ground state (4 atoms, 196 k-points): 19 s on 16 vCPUs (Intel Xeon).", "r²SCAN DFPT permittivity and Born charges with their ground state (4 atoms, 196 k-points, further k-points of its own for the field's response): 49 s on 4 vCPUs (Intel Xeon).", "Together these used 8.3 vCPU-minutes."]}}